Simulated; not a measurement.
{"formula": "FeRhTeO6", "space_group": "P4_2nm", "property": "electronic permittivity and Born charges", "method": {"name": "HSE06 perturbation theory, with the ions held, on the structure from r²SCAN+U (U = 2.5 eV on Fe), in its magnetic order and averaged over that order's domains", "program": "dft", "known_error": "In our tests of HSE06 on 15 magnetic insulators, beside four in which it gave no value or didn't finish, the electronic permittivity was typically 6% from the measured one, and no crystal's mean error was much over 10%, except in two compounds of Eu, whose values were 20 and 51% too high."}, "notes": ["The indices and the reflectance, at normal incidence, hold well below the gap and above the vibrations, and the polarisability is by Clausius and Mossotti's relation. A single permittivity is a mean over directions, and the single index and the reflectance follow from the mean electronic permittivity. The principal indices are listed lowest first, and the birefringence is their spread.", "Tensors have x along a and y in the plane of a and b, and a Born tensor is that of the atom at its site's listed position, with a row for each direction of the field. An element's sites are numbered in the structure's order.", "The structure's stability wasn't tested in HSE06.", "The values leave out spin–orbit coupling.", "The remaining notes are on the crystal's structure and ground state.", "In our tests on oxides, the gap in r²SCAN with a U missed measured ones by 0.5 eV on average, and was about as often too wide as too narrow.", "r²SCAN+U can choose the wrong magnetic order, or give one to a crystal that really has none."], "caution": "Some of these results are doubtful; see the notes after them.", "values": {"electronic_permittivity": 5.64, "refractive_index": 2.38, "principal_refractive_indices": [2.299, 2.299, 2.522], "birefringence": 0.223, "reflectance_below_the_gap": 0.166, "electronic_polarisability_Å3_per_formula_unit": 14.2, "electronic_permittivity_tensor": [[5.28, 0, 0], [0, 5.28, 0], [0, 0, 6.36]], "born_charges_e": [{"site": "Fe", "mean": 4.26, "tensor": [[4.01, -0.55, 0], [-0.55, 4.01, 0], [0, 0, 4.77]]}, {"site": "Rh", "mean": 2.52, "tensor": [[2.36, -0.77, 0], [-0.77, 2.36, 0], [0, 0, 2.85]]}, {"site": "Te", "mean": 5.85, "tensor": [[5.78, -1.02, 0], [-1.02, 5.78, 0], [0, 0, 5.98]]}, {"site": "O1", "mean": -2.13, "tensor": [[-2.12, -1.0, -0.1], [-1.0, -2.12, -0.1], [-0.01, -0.01, -2.15]]}, {"site": "O2", "mean": -1.99, "tensor": [[-1.86, -0.8, -0.09], [-0.8, -1.86, -0.09], [-0.22, -0.22, -2.27]]}, {"site": "O3", "mean": -2.19, "tensor": [[-2.09, -1.04, 0.04], [-1.04, -2.09, 0.04], [0.28, 0.28, -2.37]]}]}, "structure": {"cell": {"a": 4.616, "c": 9.185}, "sites": [["Fe", "2a", 0, 0, 0], ["Rh", "2a", 0, 0, 0.33], ["Te", "2a", 0, 0, 0.6652], ["O", "4c", 0.1901, 0.1901, 0.8272], ["O", "4c", 0.1917, 0.1917, 0.503], ["O", "4c", 0.2019, 0.2019, 0.1613]], "relaxed_in": "r²SCAN+U (U = 2.5 eV on Fe)", "starting_structure": "a calculated one from the Alexandria database"}, "ground_state": {"method": "r²SCAN+U", "program": "dft", "energy_above_hull_meV_per_atom": 0, "magnetic_order": "antiferromagnetic"}, "notes_on_the_results": {"notes": ["Where the gap without exact exchange is narrow or closed, as it is here, HSE06's electronic permittivity can be far off."]}, "run_times": {"this_property": ["HSE06 single point (36 atoms, 24 k-points, spin-polarised): 99 s on 16 vCPUs (AMD EPYC).", "HSE06 DFPT permittivity and Born charges with their ground state (36 atoms, 24 k-points, further k-points of its own for the field's response, spin-polarised): 13 min on 32 vCPUs (AMD EPYC).", "Together these used 7.4 vCPU-hours."]}}